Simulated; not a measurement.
{"formula": "Sr2YHfO6", "space_group": "P2_1/c", "property": "orbital make-up of the electronic states", "method": {"name": "r²SCAN, with Löwdin's projections of the states", "program": "our DFT code", "known_error": "In our tests on 61 crystals, our DFT code and VASP agreed within 0.05 eV on a centre and 1 point on a share nine times in ten, but another choice of orbitals often changes a share by 10 to 60% of itself, and typically moves a centre by 0.1 eV, or by 0.3 for an early metal's d and 0.7 for a metal's p."}, "notes": ["Our DFT code projects the states on free atoms' orbitals, made orthogonal by Löwdin's method, and our own script averages over energy, so counts and shares are approximate.", "A shell's centre is the mean energy of the middle 80% of its filled states, over all its element's atoms, and its marks are the means around their 10% and 90% points. Its count includes its share of the bonds, so a formally empty shell has one too.", "What a shell has below the lowest energy that is counted, as in the 2s bands of N, O and F, is left out, so its count can be short.", "Energies are from the Fermi level, and states are counted down to −12 eV. A shell may have gaps between its marks, so its centre is a mean and needn't be a level. Weight in a distant band can pull a mark far out, and the centre too.", "Densities of states are of both spins, and are converged to about 5%, except beside narrow peaks and in dips. Those at the Fermi level are averaged over about 0.1 eV, so beside a steep edge they take in its tail.", "The rest of the states lies in shells that aren't named, such as most elements' outer s, or in no orbital, as between the atoms. Most metals' empty p shells aren't projected on, so their neighbours' counts and shares take in part of that weight.", "The empty d shell of Sr is projected on for the shares, and not for the counts.", "The d shells of Sr and Y are wide enough to take in part of the neighbours' states, so their weight in the filled states and at the Fermi level can be too high.", "These states are calculated without spin–orbit coupling, which would split Hf 5d.", "The remaining notes are on the crystal's structure and ground state.", "r²SCAN can give a metal moments that are too large, or that the real one lacks, and can choose the wrong order."], "caution": "The crystal's structure or ground state is in some doubt; see the notes after the results.", "values": {"filled_shells": {"Y 4d": {"electrons_per_atom": 1.2, "centre_eV": -2.02, "lower_mark_eV": -3.0, "upper_mark_eV": -0.7}, "Hf 5d": {"electrons_per_atom": 1.7, "centre_eV": -2.44, "lower_mark_eV": -3.0, "upper_mark_eV": -1.6}, "O 2p": {"electrons_per_atom": 5.0, "centre_eV": -1.41, "lower_mark_eV": -2.8, "upper_mark_eV": -0.3}}, "states_at_the_fermi_level_per_eV_per_atom": 0.71, "mean_states_per_eV_per_atom_in_ranges_from_the_fermi_level": {"−1.5 to 0 eV": 1.19, "−0.3 to 0 eV": 0.97, "0 to 0.3 eV": 0.33, "0 to 1.5 eV": 0.066}, "shares_at_the_fermi_level_percent": {"O 2p": 95, "Sr 4d": 2, "Y 4d": 1, "the rest": 3}, "states_at_the_fermi_level_per_eV_per_atom_of_its_element": {"Sr 4d": 0.065, "Y 4d": 0.042, "Hf 5d": 0.022, "O 2p": 1.12}}, "structure": {"cell": {"a": 5.863, "b": 5.995, "c": 10.202, "beta": 125.06}, "sites": [["Sr", "4e", 0.2617, 0.0432, 0.7484], ["Y", "2a", 0, 0, 0], ["Hf", "2d", 0.5, 0, 0.5], ["O", "4e", 0.1678, 0.0326, 0.2603], ["O", "4e", 0.2645, 0.7009, 0.0467], ["O", "4e", 0.3539, 0.2207, 0.052]], "relaxed_in": "r²SCAN", "starting_structure": "a calculated one from the Alexandria database"}, "ground_state": {"method": "r²SCAN", "program": "our DFT code", "energy_above_hull_meV_per_atom": 107, "magnetic_order": "ferromagnetic"}, "notes_on_the_results": {"notes": ["Within 1.5 eV of the Fermi level the density of states, per eV and atom and averaged over about 0.1 eV, is highest (1.68) at −0.40 eV. Within 1.5 eV of the Fermi level it is lowest (0.000) at the upper end of that range.", "The remaining notes are on the crystal's structure and ground state.", "The crystal's carriers and moments are those of holes in its anions' p bands. A functional without exact exchange spreads such holes too far, and so can a hybrid on the same symmetric structure. A real crystal would probably trap them, on single anions or in bonds between two, and not be a magnetic metal."]}, "run_times": {"this_property": ["Our DFT code, r²SCAN single point with density of states, 2 runs (20 atoms, 180 k-points, 968-point k-mesh for the density of states, spin-polarised): 2.9 min each on 16 vCPUs (AMD EPYC).", "Of these, the runs added for the analysis of the shells (methods run: r²SCAN) used 47 vCPU-minutes.", "Of these, the runs added for the analysis of the Fermi level (methods run: r²SCAN) used 47 vCPU-minutes.", "A calculation may also rest on runs that weren't added for it."]}}